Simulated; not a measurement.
{"formula": "MgCd7O8", "space_group": "P3m1", "property": "quasiparticle band gap", "method": {"name": "G₀W₀ from r²SCAN with the DFT code's correction for the incomplete basis, without phonons or spin–orbit coupling, but for the values that name the coupling", "program": "The DFT code, with the basis correction from", "known_error": "In our tests on 12 compounds of Cd, G₀W₀ from r²SCAN with the basis correction and the self-energy's diagonal alone missed 12 measured band gaps by 0.1 eV on average (by 4% in the median) and by 0.3 at worst, and was too wide in 5 and too narrow in 7. Spin–orbit coupling was included in those tests. No compound in those tests contains O, or has a measured gap over 2.58 eV, so the error may be larger here."}, "notes": ["Whether the gap is direct is left open, since the calculated cell is nearly 4 copies of a smaller one, whose bands it folds together.", "For the gap with spin–orbit coupling, each band edge is moved as the coupling moves it in r²SCAN.", "Excitons absorb light below this gap: by some tens of meV in a covalent semiconductor, by up to several tenths of an eV in an oxide, and by 1 to 4 eV where molecular ions or separate groups, such as NO₂⁻ or VO₄³⁻, hold them."], "structure": {"cell": {"a": 7.184, "c": 5.597}, "sites": [["Mg", "1a", 0, 0, 0], ["Cd", "1b", "1/3", "2/3", 0.4919], ["Cd", "3d", 0.5026, 0.4974, 0.9916], ["Cd", "3d", 0.8376, 0.1624, 0.498], ["O", "1a", 0, 0, 0.3512], ["O", "1b", "1/3", "2/3", 0.8873], ["O", "3d", 0.5019, 0.4981, 0.3877], ["O", "3d", 0.8464, 0.1536, 0.8947]], "relaxed_in": "r²SCAN", "starting_structure": "a calculated one, made by putting other elements into a structure from the Materials Project or the Crystallography Open Database and relaxing it with the learned potential PET-OMat"}, "values": {"band_gap_eV": 1.55, "gap_type": null, "least_direct_gap_eV": null, "numerical_error_eV": 0.26, "quasiparticle_weight_at_valence_top": 0.69, "quasiparticle_weight_at_conduction_bottom": 0.77, "gap_between_the_same_states_in_r²SCAN_eV": 0.51, "gap_between_the_same_states_with_bare_exchange_eV": 8.0, "band_gap_with_spin_orbit_eV": 1.53}, "ground_state": {"method": "r²SCAN", "program": "dft", "energy_above_hull_meV_per_atom": 89, "band_gap_eV": 0.51, "magnetic_order": "none"}, "notes_on_the_results": {"notes": ["On 175 k-points, with the screening and the empty bands cut off at 100 eV, G₀W₀'s gap is an unconverged 0.85 eV between the final edge states. Extrapolating the mesh, from 72 and 175 points, changes that by +0.05 eV. The DFT code's own correction for the incomplete basis, taken from two further runs on 72 k-points, one without it and one with it and with the program's own choice of bands and screening cutoff, changes it by +0.65 eV. The numerical error is about ±0.26 eV, mostly from the basis. The basis's share of that error isn't measured for this crystal, but is taken as 40% of the correction, and at least 0.25 eV.", "G₀W₀ more than doubles r²SCAN's gap, so it depends more than usual on that start. In our tests on 14 such crystals (with an extrapolated basis), a start from HSE06 gave 0.1 to 1.3 eV more, with a median of 0.45.", "The compact d levels of Cd converge very slowly with the basis in GW, so where they form a band edge, the gap rests on the DFT code's correction for that basis, and may be off by a few tenths of an eV. Its accuracy isn't established for Cd, where the error may be larger.", "As is usual, this G₀W₀ takes only the self-energy's diagonal, and linearises the quasiparticle equation. The weights Z are from the runs without the basis correction.", "The DFT code gives the quasiparticle levels and their correction for the basis, and our own scripts extrapolate them in k-points and interpolate them onto a denser mesh of k-points."]}, "run_times": {"this_property": ["G₀W₀@r²SCAN quasiparticle energies with their ground state (16 atoms, 36 k-points, 667 bands, 100 eV screening cutoff): 77 s on 16 vCPUs (Intel Xeon).", "G₀W₀@r²SCAN quasiparticle energies with their ground state, 2 runs (16 atoms, 667 bands, 100 eV screening cutoff): 61 s (72 k-points) and 6.7 min (175 k-points) on 60 vCPUs (Intel Xeon).", "r²SCAN single point with band energies, 2 runs (16 atoms, 150 k-points): 28 s (bands at 15 k-points) and 39 s (bands at 25 k-points) on 4 vCPUs (Intel Xeon).", "G₀W₀@r²SCAN quasiparticle energies without the basis correction, with their ground state (16 atoms, 72 k-points, 667 bands, 100 eV screening cutoff): 6.0 min on 4 vCPUs (Intel Xeon).", "G₀W₀@r²SCAN quasiparticle energies with the basis correction, with their ground state (16 atoms, 72 k-points, 444 bands, 100 eV screening cutoff): 6.4 min on 4 vCPUs (Intel Xeon).", "r²SCAN+SOC single point with band energies (16 atoms, 80 k-points, with a search for the band edges over many further k-points): 13 s on 16 vCPUs (AMD EPYC).", "Together these used 9.0 vCPU-hours."]}}